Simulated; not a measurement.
{"formula": "BaMn2As2", "space_group": "I4/mmm", "property": "the elastic constants, and the bulk, shear and Young's moduli, in HSE06+D3", "method": {"name": "small strains in HSE06, starting from the crystal as relaxed in HSE06+D3", "program": "dft", "run_in": "HSE06+D3", "as_run": ["The DFT code strained the relaxed crystal in HSE06+D3. Its stresses aren't corrected for its coarse k-mesh, since we make no such correction for a magnetic insulator."], "in_general": "The crystal is relaxed in HSE06, with D3 dispersion if its ground state is in HSE06+D3 or has layers, chains or molecules, and strained slightly along each independent direction, in its magnetic order. Each cell's atoms are relaxed on a coarse k-mesh, and r²SCAN's change of stress on a fine one corrects for that, except in magnetic, correlated or nearly gapless insulators. The moduli are Hill's means at 0 K. The DFT code relaxes the crystal and each strained cell's atoms, and gives the stresses. Our own scripts combine them and fit the constants."}, "notes": ["The DFT code strained the relaxed crystal in HSE06+D3. Its stresses aren't corrected for its coarse k-mesh, since we make no such correction for a magnetic insulator."], "structure": {"cell": {"a": 4.143, "c": 13.258}, "sites": [["Ba", "2a", 0, 0, 0], ["Mn", "4d", 0, 0.5, 0.25], ["As", "4e", 0, 0, 0.3639]], "relaxed_in": "HSE06+D3", "starting_structure": "a calculated one from the Materials Project"}, "values": {"bulk_modulus_in_HSE06+D3_in_GPa": 54, "shear_modulus_in_HSE06+D3_in_GPa": 34, "Young's_modulus_in_HSE06+D3_in_GPa": 84}, "notes_on_the_results": {"notes": ["Elastic constants in GPa (atoms relaxed under strains of about 1%, x along a and y in the plane of a and b): C₁₁ = 117, C₁₂ = 18.1, C₁₃ = 32.6, C₃₃ = 83.6, C₄₄ = 28.2, C₆₆ = 38.7.", "A polycrystal, by Hill's mean: bulk modulus 53.6 GPa, shear modulus 33.8 GPa, Young's modulus 83.7 GPa, Poisson's ratio 0.24."]}, "run_times": {"this_calculation": ["HSE06+D3 relaxation in a fixed cell for the elastic constants, 5 runs (5 atoms, 64 k-points, spin-polarised): from 22 s (2 steps) to 53 s (4 steps) on 16 vCPUs, summing to 2.6 min."]}}